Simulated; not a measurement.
{"formula": "Ni2Pt", "space_group": "Immm", "property": "electric field gradients and quadrupole couplings", "method": {"name": "r²SCAN", "program": "our DFT code", "known_error": "These runs use our DFT code's usual PAW data, as the ground state did."}, "notes": ["The gradients are for atoms at rest. Vzz is the tensor's principal value of largest size. A coupling is the size of eQVzz/h, for the isotope's tabulated quadrupole moment Q (Stone, IAEA, INDC(NDS)-0833, 2021).", "Spin–orbit coupling is left out, which can move the gradients at and beside Pt. In our tests it moved some heavy elements' by next to nothing, and Bi's in Bi₂Se₃ by over half.", "We haven't compared a gradient at Pt with measurement, so the known error doesn't cover it.", "The gradients are those of the magnetic state, whose order, uneven filling of the orbitals or slight distortion can give a site a gradient or an asymmetry that the structure's symmetry forbids. Where it makes a site's atoms differ, the largest is given. An NQR line leaves out the hyperfine field of that order, which would split it.", "The remaining notes are on the crystal's structure and ground state.", "r²SCAN can give a metal moments that are too large, or that the real one lacks, and can choose the wrong order."], "caution": "Some of these results are doubtful; see the notes after them.", "structure": {"cell": {"a": 2.66, "b": 3.577, "c": 7.769}, "sites": [["Ni", "4i", 0, 0, 0.3293], ["Pt", "2a", 0, 0, 0]], "relaxed_in": "r²SCAN", "starting_structure": "a calculated one from the Alexandria database"}, "values": {"sites": {"Ni": {"Vzz_1e21_V_per_m2": -0.61, "asymmetry": 0.44, "isotope": "61Ni", "quadrupole_coupling_size_MHz": 2.4, "highest_NQR_line_MHz": 1.24}, "Pt": {"Vzz_1e21_V_per_m2": -8.36, "asymmetry": 0.62, "Vzz_axis": "along a (towards a neighbouring Pt)"}}}, "ground_state": {"method": "r²SCAN", "program": "our DFT code", "energy_above_hull_meV_per_atom": 15, "magnetic_order": "ferromagnetic"}, "notes_on_the_results": {"notes": ["By Löwdin's projections in our DFT code, Pt's d orbitals hold 9.04 electrons, and dxy + dx²−y² − (dxz + dyz)/2 − dz² is +0.05, with z along the axis of Vzz. These counts move charge from anions to cations, so they compare only between sites with like neighbours, and to about 0.03 electron. A positive imbalance makes Vzz more positive, but uneven p orbitals, which aren't counted, often outweigh it.", "The gradient at Pt is what is left of large parts that cancel.", "The gradient at Ni is less sure than the known error says. In our repeats of gradients over 0.3 × 10²¹ V/m² that passed our other checks, our DFT code's and VASP's sizes differed by over a quarter at 17 of 48 sites of Ni, against 4% of the sites of most other elements.", "At Ni, a coarser mesh of k-points may change the gradient by up to a quarter, or by 0.04 × 10²¹ V/m² where it is small.", "The remaining notes are on the crystal's structure and ground state.", "Another structure of this formula, one from Alexandria in space group Cmcm, lies 8 meV per atom below the crystal."]}, "run_times": {"this_property": ["Our DFT code, r²SCAN single point with electric field gradients (3 atoms, 30,375 k-points, spin-polarised): 3.0 min on 16 vCPUs (Intel Xeon).", "Our DFT code, r²SCAN single point with electric field gradients on a coarser k-mesh as a check (3 atoms, 11,664 k-points, spin-polarised): 76 s on 16 vCPUs (Intel Xeon).", "Our DFT code, r²SCAN single point (3 atoms, 6,000 k-points, spin-polarised): 35 s on 16 vCPUs (AMD EPYC).", "Together these used 78 vCPU-minutes."]}}